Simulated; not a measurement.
{"formula": "K2S2", "space_group": "P-62m", "property": "band gap under pressure", "method": {"name": "r²SCAN+rVV10, from cells of slightly less and more volume with the shape and atoms relaxed, at 0 K", "program": "dft", "known_error": "In our tests of r²SCAN on nine mostly stiff crystals without moments, the gap's dE/d ln V was on average 1.0 eV from the measured one and its dE/dP 7 meV per GPa, though a soft crystal's error per GPa can be many times that."}, "notes": ["The remaining notes are on the crystal's structure and ground state.", "The gap in r²SCAN+rVV10 is typically 20 to 30% too narrow, by our tests."], "caution": "Some of these results are doubtful; see the notes after them.", "values": {"gap_slope_with_pressure_meV_per_GPa": 7.4, "gap_slope_with_log_volume_eV": -0.16, "least_direct_gap_slope_with_log_volume_eV": -1.08, "hydrostatic_bulk_modulus_GPa": 22.0}, "structure": {"cell": {"a": 8.45, "c": 5.779}, "sites": [["K", "3f", 0.3074, 0, 0], ["K", "3g", 0.6422, 0, 0.5], ["S", "2e", 0, 0, 0.3164], ["S", "4h", "1/3", "2/3", 0.185]], "relaxed_in": "r²SCAN+rVV10", "starting_structure": "a calculated one from the Materials Project"}, "ground_state": {"method": "r²SCAN+rVV10", "program": "dft", "energy_above_hull_meV_per_atom": 0, "band_gap_eV": 1.74, "magnetic_order": "none"}, "notes_on_the_results": {"notes": ["With 2% less and more volume (steps of 0.02 in ln V), and the shape and atoms relaxed, the pressure changes by +0.46 and −0.42 GPa, which is a bulk modulus of 22.0 GPa. Each 1% of volume changes a by 0.26% and c by 0.48%.", "The r²SCAN+rVV10 gap changes by +2 meV when squeezed and by −4 meV when stretched, so dE/d ln V is −0.16 eV and dE/dP is 7.4 meV per GPa.", "The least direct gap changes by +21 meV when squeezed and by −22 meV when stretched, so its dE/d ln V is −1.08 eV and its dE/dP is 49.1 meV per GPa.", "A slope of under 1 eV in the volume is within the method's error, so even its sign is unsure."]}, "run_times": {"this_property": ["r²SCAN+rVV10 relaxation in a fixed cell, 5 runs (12 atoms, 175 k-points): from 10 s (2 steps) to 31 s (3 steps) on 16 vCPUs, summing to 74 s.", "r²SCAN+rVV10 single point with band energies, 3 runs (12 atoms, 36 k-points, bands at 29 k-points): 15 to 18 s each on 4 vCPUs (AMD EPYC), summing to 51 s.", "Together these used 23 vCPU-minutes."]}}